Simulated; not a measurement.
{"material": "amorphous Si₀.₈Hf₀.₂O₁.₇₁N₀.₁₉ on 3C-SiC", "family": "amorphous insulators on silicon, germanium and other cubic channels", "design": {"channel": "3C-SiC", "host": "Si", "guest": "Hf", "share": 0.2, "nitrogen": 0.1}, "what": "one periodic stack of amorphous Si₀.₈Hf₀.₂O₁.₇₁N₀.₁₉ and 3C-SiC(001), with two interfaces", "formula": "Hf6C60N8O68Si94", "method": "A stack is periodic, with two abrupt interfaces on 3C-SiC(001), and has no native oxide, interlayer, hydrogen or fixed charge. Both of the channel's faces end in Si. The insulator has just enough extra anions to take the electrons of the faces' cut bonds. The insulator was melted and quenched between the faces by the learned potential PET-MAD, with every mass set to 25 u, under restraints that keep the channel whole, its back bonds free of anions, the anions apart and the film unpolarised. Then r²SCAN relaxed it for up to about eight steps at one k-point, with the channel's inner planes held, and lined up the two sides by the potentials at their atoms. The insulator's edges are medians over 6 cells of the glass alone, which PET-MAD quenched and r²SCAN relaxed. They are from PBE0 with 1/ε∞ of exact exchange, in one snapshot of PET-MAD's zero-point and 300 K vibrations. The channel's edges are HSE06's at r²SCAN's lattice, with the valence edge raised as spin–orbit coupling raises r²SCAN's. The code is our DFT code, but for the channel's lattice and spin–orbit shift and the glass's ε∞, which are VASP's.", "check_against_measurements": {"summary": "This method failed its check, against internal photoemission from one group on 12 channels and photoemission from seven groups on silicon. Between channels, a change in the insulator's conduction edge over the channel's valence edge was 0.68 eV off (root mean square), where 0.5 was allowed and predicting no change gives 0.70. A change of insulator was 0.69 eV off for electrons, against 0.64, and 0.87 for holes, against 0.92. Without silica, both were about twice as far off as predicting no change. Against internal photoemission, the conduction edges of insulators other than silica lay 0.5 eV too low on silicon, on average, and 0.5 eV too high on germanium. Barriers for holes were 0.7 eV too high on average, and Al₂O₃'s and HfO₂'s on silicon 0.9 to 2.3 eV too high. Nine of the alloy channels weren't compared, SiGe among them. The channel's gap, which the barrier for electrons subtracts, is unchecked, as are the density, the permittivity and the bonds.", "properties": {}}, "caveats": ["The potential feels no long-range field, and it sets where the ions near the interface end up, and so the interface's dipole. Melting eight pairs again in r²SCAN moved their mean barriers by up to 0.7 eV, and the standard errors leave that out.", "A stack has a gap if r²SCAN gives it over 0.3 eV at its one k-point. The others are averaged in, and the mean is unsound if they are the majority.", "By our own rule, a cell is partly crystallised if its cations' strongest Bragg peak is over half a perfect crystal's. Glassy ones have 0.15 to 0.4 of it, and some lie between.", "The hybrid's gaps of these glasses can miss those of real films by about 2 eV either way. Silica's is 9.9 eV against a measured 8.9 (Afanas'ev and Stesmans, 2000)."], "against_photoemission": "This very pair wasn't compared. In the check's SiO₂ on 3C-SiC, the insulator's conduction edge over the channel's valence edge is within 0.1 eV of one group's measured value, and the barrier for holes is 1.09 eV above what follows from that group's gap of the insulator. Nitrogen moves the valence edge, and this design may miss by another amount.", "this_stack": {"electron_barrier_ev": 3.184, "hole_barrier_ev": 2.155, "r2scan_gap_at_one_k_point_ev": 2.034}, "mean_of_all_stacks": {"electron_barrier_ev": 3.14, "hole_barrier_ev": 2.196, "percent_with_a_gap": 80.0}, "partly_crystallised": false, "strongest_bragg_peak_of_the_cations": 0.257, "mean_atom_of_the_channel_faces": {"bonds_to_insulator_anions": 2.0, "bonds_to_insulator_cations": 0.0, "bonds_along_the_face": 0.0, "share_with_under_four_bonds": 0.0}, "largest_force_left_ev_angstrom": 0.055, "quench_ps": 13.8, "structure_from_learned_potential": {"lattice_angstrom": [[8.708, 4.354, 0.0], [-4.354, 8.708, 0.0], [0.0, 0.0, 30.695]], "sites_fractional": [["Si", 0.9622, 0.0025, 0.4358], ["Si", 0.3332, 0.1094, 0.4238], ["Si", 0.2001, 0.3995, 0.4227], ["Si", 0.4953, 0.4978, 0.422], ["Si", 0.3972, 0.7997, 0.4208], ["Si", 0.6829, 0.8956, 0.4211], ["Si", 0.6181, 0.2058, 0.4208], ["Si", 0.9047, 0.3034, 0.4237], ["Si", 0.7943, 0.601, 0.429], ["Si", 0.0992, 0.7022, 0.4241], ["C", 0.2543, 0.2481, 0.3899], ["C", 0.3521, 0.9542, 0.3886], ["C", 0.448, 0.6484, 0.3879], ["C", 0.5544, 0.3526, 0.3879], ["C", 0.652, 0.0502, 0.3872], ["C", 0.7473, 0.7454, 0.3903], ["C", 0.8492, 0.455, 0.3914], ["C", 0.9502, 0.1467, 0.3927], ["C", 0.0433, 0.8586, 0.3947], ["C", 0.1478, 0.5517, 0.3894], ["Si", 0.1012, 0.196, 0.3557], ["Si", 0.1961, 0.9044, 0.356], ["Si", 0.2979, 0.5999, 0.3535], ["Si", 0.4023, 0.3006, 0.3535], ["Si", 0.501, 0.0011, 0.3528], ["Si", 0.5995, 0.6977, 0.3537], ["Si", 0.703, 0.403, 0.3539], ["Si", 0.8034, 0.0991, 0.354], ["Si", 0.8983, 0.8013, 0.3557], ["Si", 0.9984, 0.5014, 0.3545], ["C", 0.15, 0.05, 0.3192], ["C", 0.45, 0.15, 0.3192], ["C", 0.35, 0.45, 0.3192], ["C", 0.65, 0.55, 0.3192], ["C", 0.55, 0.85, 0.3192], ["C", 0.85, 0.95, 0.3192], ["C", 0.75, 0.25, 0.3192], ["C", 0.05, 0.35, 0.3192], ["C", 0.95, 0.65, 0.3192], ["C", 0.25, 0.75, 0.3192], ["Si", 0.0, 0.0, 0.2837], ["Si", 0.3, 0.1, 0.2837], ["Si", 0.2, 0.4, 0.2837], ["Si", 0.5, 0.5, 0.2837], ["Si", 0.4, 0.8, 0.2837], ["Si", 0.7, 0.9, 0.2837], ["Si", 0.6, 0.2, 0.2837], ["Si", 0.9, 0.3, 0.2837], ["Si", 0.8, 0.6, 0.2837], ["Si", 0.1, 0.7, 0.2837], ["C", 0.25, 0.25, 0.2482], ["C", 0.35, 0.95, 0.2482], ["C", 0.45, 0.65, 0.2482], ["C", 0.55, 0.35, 0.2482], ["C", 0.65, 0.05, 0.2482], ["C", 0.75, 0.75, 0.2482], ["C", 0.85, 0.45, 0.2482], ["C", 0.95, 0.15, 0.2482], ["C", 0.05, 0.85, 0.2482], ["C", 0.15, 0.55, 0.2482], ["Si", 0.1, 0.2, 0.2128], ["Si", 0.2, 0.9, 0.2128], ["Si", 0.3, 0.6, 0.2128], ["Si", 0.4, 0.3, 0.2128], ["Si", 0.5, 1.0, 0.2128], ["Si", 0.6, 0.7, 0.2128], ["Si", 0.7, 0.4, 0.2128], ["Si", 0.8, 0.1, 0.2128], ["Si", 0.9, 0.8, 0.2128], ["Si", 1.0, 0.5, 0.2128], ["C", 0.15, 0.05, 0.1773], ["C", 0.45, 0.15, 0.1773], ["C", 0.35, 0.45, 0.1773], ["C", 0.65, 0.55, 0.1773], ["C", 0.55, 0.85, 0.1773], ["C", 0.85, 0.95, 0.1773], ["C", 0.75, 0.25, 0.1773], ["C", 0.05, 0.35, 0.1773], ["C", 0.95, 0.65, 0.1773], ["C", 0.25, 0.75, 0.1773], ["Si", 0.0, 0.0, 0.1419], ["Si", 0.3, 0.1, 0.1419], ["Si", 0.2, 0.4, 0.1419], ["Si", 0.5, 0.5, 0.1419], ["Si", 0.4, 0.8, 0.1419], ["Si", 0.7, 0.9, 0.1419], ["Si", 0.6, 0.2, 0.1419], ["Si", 0.9, 0.3, 0.1419], ["Si", 0.8, 0.6, 0.1419], ["Si", 0.1, 0.7, 0.1419], ["C", 0.25, 0.25, 0.1064], ["C", 0.35, 0.95, 0.1064], ["C", 0.45, 0.65, 0.1064], ["C", 0.55, 0.35, 0.1064], ["C", 0.65, 0.05, 0.1064], ["C", 0.75, 0.75, 0.1064], ["C", 0.85, 0.45, 0.1064], ["C", 0.95, 0.15, 0.1064], ["C", 0.05, 0.85, 0.1064], ["C", 0.15, 0.55, 0.1064], ["Si", 0.0982, 0.2018, 0.0726], ["Si", 0.1944, 0.8994, 0.0698], ["Si", 0.2989, 0.6019, 0.07], ["Si", 0.4065, 0.2997, 0.0697], ["Si", 0.5015, 0.9986, 0.0713], ["Si", 0.5986, 0.7001, 0.0714], ["Si", 0.694, 0.3988, 0.069], ["Si", 0.7979, 0.1007, 0.0695], ["Si", 0.9049, 0.8002, 0.0696], ["Si", 0.9994, 0.5022, 0.0715], ["C", 0.1459, 0.0549, 0.0368], ["C", 0.4562, 0.1444, 0.0341], ["C", 0.3591, 0.4527, 0.0344], ["C", 0.6463, 0.5534, 0.0345], ["C", 0.5472, 0.849, 0.0359], ["C", 0.8565, 0.9495, 0.0332], ["C", 0.7393, 0.2487, 0.0312], ["C", 0.0468, 0.3514, 0.0381], ["C", 0.9517, 0.6486, 0.0332], ["C", 0.2384, 0.7499, 0.0321], ["Si", 0.9966, 0.0342, 0.9983], ["Si", 0.2993, 0.1015, 0.0041], ["Si", 0.2037, 0.3904, 0.0059], ["Si", 0.4957, 0.5328, 0.996], ["Si", 0.39, 0.8125, 0.0005], ["Si", 0.7051, 0.882, 0.0017], ["Si", 0.5988, 0.161, 0.9903], ["Si", 0.8945, 0.3136, 0.0021], ["Si", 0.7984, 0.5983, 0.0006], ["Si", 0.0973, 0.6671, 0.9917], ["O", 0.9989, 0.0592, 0.4859], ["O", 0.1273, 0.4724, 0.7949], ["N", 0.539, 0.2072, 0.9397], ["Si", 0.5616, 0.578, 0.5075], ["O", 0.6613, 0.9975, 0.5602], ["O", 0.1505, 0.2388, 0.8433], ["Hf", 0.7541, 0.8169, 0.5685], ["O", 0.4436, 0.044, 0.866], ["O", 0.2485, 0.0122, 0.7083], ["Si", 0.505, 0.6423, 0.8145], ["O", 0.8404, 0.7871, 0.7866], ["Si", 0.83, 0.0262, 0.7251], ["O", 0.0502, 0.7342, 0.8489], ["O", 0.0435, 0.7097, 0.942], ["Si", 0.9455, 0.207, 0.6187], ["O", 0.2873, 0.7406, 0.5831], ["O", 0.7487, 0.1581, 0.7029], ["O", 0.3485, 0.4453, 0.4462], ["O", 0.584, 0.2568, 0.5858], ["Si", 0.6488, 0.1101, 0.5983], ["O", 0.386, 0.8971, 0.5178], ["O", 0.657, 0.776, 0.6233], ["O", 0.9308, 0.3724, 0.6304], ["O", 0.062, 0.155, 0.6536], ["O", 0.8497, 0.4554, 0.9753], ["O", 0.54, 0.8492, 0.4461], ["Si", 0.3557, 0.0668, 0.7455], ["O", 0.6976, 0.3815, 0.8829], ["Si", 0.8042, 0.9277, 0.8135], ["O", 0.0857, 0.4921, 0.5244], ["O", 0.9201, 0.6784, 0.5535], ["N", 0.4205, 0.3291, 0.8793], ["O", 0.0951, 0.5734, 0.6217], ["O", 0.7583, 0.2526, 0.4484], ["O", 0.9481, 0.9343, 0.5645], ["N", 0.0097, 0.2182, 0.567], ["Si", 0.4104, 0.1682, 0.9001], ["O", 0.0596, 0.9648, 0.9548], ["Si", 0.0245, 0.0644, 0.5394], ["Si", 0.0146, 0.6378, 0.5118], ["N", 0.3331, 0.9547, 0.9702], ["O", 0.6632, 0.0133, 0.9728], ["O", 0.5379, 0.4248, 0.5266], ["O", 0.9589, 0.4851, 0.7278], ["O", 0.4171, 0.9645, 0.7818], ["N", 0.7122, 0.9126, 0.6998], ["O", 0.5636, 0.665, 0.7649], ["O", 0.4423, 0.7765, 0.8386], ["O", 0.9035, 0.7457, 0.6431], ["O", 0.7565, 0.6293, 0.6948], ["Si", 0.459, 0.3099, 0.5554], ["O", 0.4107, 0.1736, 0.529], ["O", 0.1871, 0.9068, 0.8847], ["O", 0.1423, 0.75, 0.5189], ["Si", 0.5583, 0.3601, 0.9117], ["O", 0.9811, 0.9808, 0.7104], ["Hf", 0.2521, 0.4201, 0.8461], ["Si", 0.3123, 0.7539, 0.5318], ["O", 0.6565, 0.6881, 0.5316], ["O", 0.5567, 0.4709, 0.9512], ["O", 0.1337, 0.9017, 0.6424], ["O", 0.1563, 0.5266, 0.8898], ["O", 0.8187, 0.0449, 0.7764], ["O", 0.3188, 0.3677, 0.578], ["O", 0.4798, 0.158, 0.4461], ["Si", 0.0356, 0.6365, 0.8927], ["O", 0.4885, 0.1144, 0.7179], ["O", 0.2728, 0.187, 0.7698], ["O", 0.1607, 0.5193, 0.9763], ["N", 0.9547, 0.6502, 0.4589], ["O", 0.2553, 0.1324, 0.9156], ["Si", 0.3154, 0.0466, 0.5163], ["O", 0.2513, 0.0703, 0.4676], ["N", 0.8408, 0.4576, 0.8031], ["O", 0.75, 0.7409, 0.9747], ["Hf", 0.1211, 0.4039, 0.5794], ["O", 0.4369, 0.6762, 0.9738], ["Si", 0.9889, 0.4086, 0.7773], ["Si", 0.1315, 0.1616, 0.7984], ["O", 0.2512, 0.7526, 0.4445], ["O", 0.9102, 0.9543, 0.8533], ["Hf", 0.9391, 0.5418, 0.667], ["O", 0.8836, 0.5699, 0.8867], ["Si", 0.7478, 0.7766, 0.6673], ["Si", 0.4846, 0.9346, 0.8296], ["O", 0.9431, 0.1783, 0.975], ["O", 0.0105, 0.2412, 0.7699], ["Si", 0.1109, 0.0145, 0.6795], ["O", 0.6595, 0.6079, 0.8366], ["O", 0.1855, 0.0276, 0.548], ["O", 0.2516, 0.2495, 0.9826], ["O", 0.4047, 0.6387, 0.5082], ["Hf", 0.0884, 0.777, 0.5964], ["Si", 0.6143, 0.0618, 0.689], ["Si", 0.2072, 0.9816, 0.9304], ["O", 0.8122, 0.9392, 0.4514], ["Hf", 0.7593, 0.6193, 0.7661], ["O", 0.1171, 0.993, 0.8053], ["Si", 0.7768, 0.4956, 0.854], ["Si", 0.0689, 0.8993, 0.8476], ["N", 0.633, 0.5534, 0.4555], ["O", 0.5591, 0.0584, 0.6396], ["O", 0.6497, 0.9346, 0.8294], ["O", 0.3971, 0.5239, 0.8148], ["O", 0.8025, 0.128, 0.6186], ["O", 0.054, 0.3488, 0.4472]]}, "structure_after_r2scan": {"lattice_angstrom": [[8.708, 4.354, 0.0], [-4.354, 8.708, 0.0], [0.0, 0.0, 30.695]], "sites_fractional": [["Si", 0.963, 0.001, 0.436], ["Si", 0.3334, 0.1092, 0.4246], ["Si", 0.2, 0.3987, 0.4233], ["Si", 0.4951, 0.4971, 0.4227], ["Si", 0.3982, 0.7995, 0.4215], ["Si", 0.6841, 0.8956, 0.4216], ["Si", 0.618, 0.2054, 0.4214], ["Si", 0.9047, 0.3023, 0.4241], ["Si", 0.7947, 0.6001, 0.4295], ["Si", 0.1003, 0.7024, 0.4248], ["C", 0.2543, 0.2475, 0.3905], ["C", 0.3522, 0.954, 0.3894], ["C", 0.4482, 0.648, 0.3886], ["C", 0.5543, 0.3522, 0.3884], ["C", 0.6522, 0.0499, 0.3877], ["C", 0.7478, 0.745, 0.3908], ["C", 0.8496, 0.4545, 0.3918], ["C", 0.9504, 0.1458, 0.3931], ["C", 0.0434, 0.8584, 0.3952], ["C", 0.1481, 0.5515, 0.39], ["Si", 0.1013, 0.1958, 0.356], ["Si", 0.1967, 0.9041, 0.3562], ["Si", 0.2982, 0.5999, 0.3539], ["Si", 0.4023, 0.3004, 0.3539], ["Si", 0.501, 0.0011, 0.3532], ["Si", 0.5996, 0.6975, 0.3541], ["Si", 0.7026, 0.4029, 0.3542], ["Si", 0.803, 0.0987, 0.3543], ["Si", 0.8985, 0.8011, 0.356], ["Si", 0.9987, 0.5013, 0.3548], ["C", 0.15, 0.05, 0.3192], ["C", 0.45, 0.15, 0.3192], ["C", 0.35, 0.45, 0.3192], ["C", 0.65, 0.55, 0.3192], ["C", 0.55, 0.85, 0.3192], ["C", 0.85, 0.95, 0.3192], ["C", 0.75, 0.25, 0.3192], ["C", 0.05, 0.35, 0.3192], ["C", 0.95, 0.65, 0.3192], ["C", 0.25, 0.75, 0.3192], ["Si", 0.0, 0.0, 0.2837], ["Si", 0.3, 0.1, 0.2837], ["Si", 0.2, 0.4, 0.2837], ["Si", 0.5, 0.5, 0.2837], ["Si", 0.4, 0.8, 0.2837], ["Si", 0.7, 0.9, 0.2837], ["Si", 0.6, 0.2, 0.2837], ["Si", 0.9, 0.3, 0.2837], ["Si", 0.8, 0.6, 0.2837], ["Si", 0.1, 0.7, 0.2837], ["C", 0.25, 0.25, 0.2482], ["C", 0.35, 0.95, 0.2482], ["C", 0.45, 0.65, 0.2482], ["C", 0.55, 0.35, 0.2482], ["C", 0.65, 0.05, 0.2482], ["C", 0.75, 0.75, 0.2482], ["C", 0.85, 0.45, 0.2482], ["C", 0.95, 0.15, 0.2482], ["C", 0.05, 0.85, 0.2482], ["C", 0.15, 0.55, 0.2482], ["Si", 0.1, 0.2, 0.2128], ["Si", 0.2, 0.9, 0.2128], ["Si", 0.3, 0.6, 0.2128], ["Si", 0.4, 0.3, 0.2128], ["Si", 0.5, 1.0, 0.2128], ["Si", 0.6, 0.7, 0.2128], ["Si", 0.7, 0.4, 0.2128], ["Si", 0.8, 0.1, 0.2128], ["Si", 0.9, 0.8, 0.2128], ["Si", 1.0, 0.5, 0.2128], ["C", 0.15, 0.05, 0.1773], ["C", 0.45, 0.15, 0.1773], ["C", 0.35, 0.45, 0.1773], ["C", 0.65, 0.55, 0.1773], ["C", 0.55, 0.85, 0.1773], ["C", 0.85, 0.95, 0.1773], ["C", 0.75, 0.25, 0.1773], ["C", 0.05, 0.35, 0.1773], ["C", 0.95, 0.65, 0.1773], ["C", 0.25, 0.75, 0.1773], ["Si", 0.0, 0.0, 0.1419], ["Si", 0.3, 0.1, 0.1419], ["Si", 0.2, 0.4, 0.1419], ["Si", 0.5, 0.5, 0.1419], ["Si", 0.4, 0.8, 0.1419], ["Si", 0.7, 0.9, 0.1419], ["Si", 0.6, 0.2, 0.1419], ["Si", 0.9, 0.3, 0.1419], ["Si", 0.8, 0.6, 0.1419], ["Si", 0.1, 0.7, 0.1419], ["C", 0.25, 0.25, 0.1064], ["C", 0.35, 0.95, 0.1064], ["C", 0.45, 0.65, 0.1064], ["C", 0.55, 0.35, 0.1064], ["C", 0.65, 0.05, 0.1064], ["C", 0.75, 0.75, 0.1064], ["C", 0.85, 0.45, 0.1064], ["C", 0.95, 0.15, 0.1064], ["C", 0.05, 0.85, 0.1064], ["C", 0.15, 0.55, 0.1064], ["Si", 0.0986, 0.2009, 0.0726], ["Si", 0.195, 0.8989, 0.07], ["Si", 0.2994, 0.6011, 0.0699], ["Si", 0.4065, 0.2992, 0.0699], ["Si", 0.502, 0.9981, 0.0715], ["Si", 0.5987, 0.6992, 0.0715], ["Si", 0.6946, 0.3983, 0.0693], ["Si", 0.7988, 0.0999, 0.0695], ["Si", 0.9054, 0.7996, 0.0697], ["Si", 0.0001, 0.5016, 0.0715], ["C", 0.1468, 0.054, 0.0374], ["C", 0.4574, 0.1445, 0.035], ["C", 0.3597, 0.4513, 0.0349], ["C", 0.6466, 0.5519, 0.035], ["C", 0.5486, 0.8482, 0.0367], ["C", 0.8581, 0.9485, 0.0337], ["C", 0.74, 0.2482, 0.0321], ["C", 0.0474, 0.35, 0.0386], ["C", 0.9528, 0.6485, 0.0336], ["C", 0.2393, 0.7494, 0.0328], ["Si", 0.9988, 0.0322, 0.9988], ["Si", 0.301, 0.1013, 0.005], ["Si", 0.2043, 0.389, 0.0066], ["Si", 0.4966, 0.5298, 0.9967], ["Si", 0.3922, 0.8104, 0.0018], ["Si", 0.7064, 0.8813, 0.0028], ["Si", 0.6015, 0.1608, 0.9923], ["Si", 0.8953, 0.3118, 0.003], ["Si", 0.7991, 0.5975, 0.0016], ["Si", 0.0997, 0.6676, 0.9929], ["O", 0.0027, 0.0549, 0.4865], ["O", 0.1422, 0.4665, 0.796], ["N", 0.5449, 0.2064, 0.9415], ["Si", 0.5659, 0.5736, 0.5084], ["O", 0.6635, 0.0026, 0.5633], ["O", 0.1621, 0.234, 0.845], ["Hf", 0.7597, 0.8226, 0.5656], ["O", 0.4591, 0.0324, 0.8684], ["O", 0.2738, 0.0207, 0.7072], ["Si", 0.5216, 0.6342, 0.8158], ["O", 0.8547, 0.7737, 0.7879], ["Si", 0.8583, 0.0225, 0.7272], ["O", 0.0691, 0.7241, 0.8496], ["O", 0.0528, 0.7087, 0.9422], ["Si", 0.9571, 0.2059, 0.6192], ["O", 0.299, 0.7392, 0.5839], ["O", 0.7737, 0.1548, 0.7066], ["O", 0.348, 0.4446, 0.4471], ["O", 0.58, 0.256, 0.5913], ["Si", 0.6545, 0.1123, 0.6023], ["O", 0.3921, 0.8947, 0.5183], ["O", 0.6955, 0.7778, 0.6237], ["O", 0.9484, 0.3719, 0.6311], ["O", 0.0735, 0.1528, 0.6539], ["O", 0.85, 0.4539, 0.977], ["O", 0.5417, 0.8483, 0.4467], ["Si", 0.375, 0.0609, 0.7479], ["O", 0.7097, 0.3781, 0.8858], ["Si", 0.8188, 0.9157, 0.8142], ["O", 0.0867, 0.492, 0.5252], ["O", 0.9261, 0.681, 0.5554], ["N", 0.4335, 0.3198, 0.8789], ["O", 0.109, 0.572, 0.6225], ["O", 0.7585, 0.2522, 0.4489], ["O", 0.9532, 0.936, 0.566], ["N", 0.0179, 0.2167, 0.5673], ["Si", 0.4227, 0.1609, 0.9008], ["O", 0.0651, 0.9661, 0.9552], ["Si", 0.031, 0.0633, 0.5396], ["Si", 0.0178, 0.6388, 0.5129], ["N", 0.3366, 0.953, 0.9722], ["O", 0.6641, 0.0132, 0.9748], ["O", 0.5458, 0.421, 0.529], ["O", 0.9724, 0.4782, 0.7298], ["O", 0.4206, 0.9501, 0.7843], ["N", 0.7403, 0.909, 0.7023], ["O", 0.5797, 0.6587, 0.7664], ["O", 0.4612, 0.7663, 0.8418], ["O", 0.938, 0.7455, 0.651], ["O", 0.7736, 0.6238, 0.6951], ["Si", 0.4636, 0.3073, 0.5573], ["O", 0.4171, 0.1696, 0.5314], ["O", 0.197, 0.9004, 0.8865], ["O", 0.1481, 0.7482, 0.5211], ["Si", 0.5665, 0.356, 0.9127], ["O", 0.0105, 0.9797, 0.7129], ["Hf", 0.266, 0.4144, 0.847], ["Si", 0.319, 0.7512, 0.5323], ["O", 0.6585, 0.6839, 0.5334], ["O", 0.5565, 0.4689, 0.9515], ["O", 0.1568, 0.9039, 0.6421], ["O", 0.1747, 0.5205, 0.8921], ["O", 0.8451, 0.0348, 0.7787], ["O", 0.3229, 0.3679, 0.5785], ["O", 0.4802, 0.1585, 0.447], ["Si", 0.0519, 0.629, 0.8939], ["O", 0.5188, 0.1046, 0.7256], ["O", 0.2919, 0.1793, 0.7732], ["O", 0.1606, 0.5187, 0.978], ["N", 0.9565, 0.6515, 0.4603], ["O", 0.267, 0.1276, 0.9162], ["Si", 0.3212, 0.0442, 0.5172], ["O", 0.2548, 0.072, 0.4693], ["N", 0.8562, 0.4461, 0.805], ["O", 0.7512, 0.7404, 0.9762], ["Hf", 0.1263, 0.4047, 0.5798], ["O", 0.4382, 0.6739, 0.9754], ["Si", 0.0046, 0.4, 0.7787], ["Si", 0.1475, 0.1544, 0.8003], ["O", 0.2522, 0.7525, 0.4456], ["O", 0.9209, 0.938, 0.8554], ["Hf", 0.9577, 0.5383, 0.6693], ["O", 0.9012, 0.5595, 0.8877], ["Si", 0.7779, 0.7751, 0.6693], ["Si", 0.4974, 0.9247, 0.8309], ["O", 0.9429, 0.1761, 0.9763], ["O", 0.029, 0.2337, 0.7708], ["Si", 0.1335, 0.0159, 0.6793], ["O", 0.6763, 0.5986, 0.8375], ["O", 0.1911, 0.0222, 0.549], ["O", 0.2521, 0.2483, 0.9833], ["O", 0.4085, 0.6334, 0.5092], ["Hf", 0.1011, 0.7764, 0.5979], ["Si", 0.6395, 0.0568, 0.6935], ["Si", 0.2143, 0.9789, 0.9316], ["O", 0.8128, 0.9382, 0.4526], ["Hf", 0.7736, 0.6068, 0.7666], ["O", 0.1293, 0.9867, 0.8076], ["Si", 0.7921, 0.4861, 0.8555], ["Si", 0.0814, 0.8897, 0.8489], ["N", 0.6342, 0.5511, 0.4566], ["O", 0.5758, 0.0555, 0.6452], ["O", 0.6623, 0.9286, 0.8277], ["O", 0.4137, 0.5158, 0.8162], ["O", 0.8096, 0.1364, 0.6206], ["O", 0.0537, 0.348, 0.4479]]}, "definitions": "The barrier for holes is the channel's valence edge less the insulator's, and that for electrons is the insulator's conduction edge less the channel's. By our own rule, the glass's valence edge passes over one filled level for every 20 anions, which in oxides usually puts it 0.2 to 0.7 eV under the highest, and with nitrogen can put it further. Its conduction edge passes over up to as many empty levels that are spread over fewer than ten atoms.", "run_times": ["r²SCAN and HSE06 on the channel's crystal in our DFT code (8 atoms): 9 s on 16 vCPUs (AMD EPYC).", "melt, quench and vibrations of the glass with PET-MAD, 6 runs (116 atoms): 3,209 to 3,481 s each on 4 vCPUs (AMD EPYC).", "r²SCAN relaxation of the glass in our DFT code, 6 runs (116 atoms): 228 to 942 s each on 16 vCPUs (AMD EPYC, Intel Xeon).", "levels of the glass in our DFT code, once with HSE06 and twice with dielectric-dependent PBE0, 6 runs (116 atoms): 462 to 1,252 s each on 16 vCPUs (AMD EPYC, Intel Xeon).", "melt and quench of the insulator on the channel with PET-MAD, 10 runs (236 atoms): 994 to 2,784 s each on 16 vCPUs (AMD EPYC).", "r²SCAN relaxation of the stack in our DFT code, 10 runs (236 atoms): 103 to 239 s each on 16 vCPUs (AMD EPYC, Intel Xeon)."]}